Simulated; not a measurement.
{"formula": "NiCu3", "space_group": "Pmmn", "property": "orbital make-up of the electronic states", "method": {"name": "r²SCAN, with Löwdin's projections of the states", "program": "our DFT code", "known_error": "In our tests on 61 crystals, our DFT code and VASP agreed within 0.05 eV on a centre and 1 point on a share nine times in ten, but another choice of orbitals often changes a share by 10 to 60% of itself, and typically moves a centre by 0.1 eV, or by 0.3 for an early metal's d and 0.7 for a metal's p."}, "notes": ["Our DFT code projects the states on free atoms' orbitals, made orthogonal by Löwdin's method, and our own script averages over energy, so counts and shares are approximate.", "A shell's centre is the mean energy of the middle 80% of its filled states, over all its element's atoms, and its marks are the means around their 10% and 90% points. Its count includes its share of the bonds, so a formally empty shell has one too.", "Energies are from the Fermi level, and states are counted down to −12 eV. A shell may have gaps between its marks, so its centre is a mean and needn't be a level. Weight in a distant band can pull a mark far out, and the centre too.", "Densities of states are of both spins, and are converged to about 5%, except beside narrow peaks and in dips. Those at the Fermi level are averaged over about 0.1 eV, so beside a steep edge they take in its tail.", "The rest of the states lies in shells that aren't named, such as most elements' outer s, or in no orbital, as between the atoms. Most metals' empty p shells aren't projected on, so their neighbours' counts and shares take in part of that weight."], "structure": {"origin_choice": 2, "cell": {"a": 4.112, "b": 5.038, "c": 4.305}, "sites": [["Ni", "2a", 0.25, 0.25, 0.1692], ["Cu", "2b", 0.25, 0.75, 0.1672], ["Cu", "4e", 0.25, 0.5006, 0.6697]], "relaxed_in": "r²SCAN", "starting_structure": "a calculated one from the Alexandria database"}, "values": {"filled_shells": {"Ni 3d": {"electrons_per_atom": 9.0, "centre_eV": -1.34, "lower_mark_eV": -3.6, "upper_mark_eV": -0.5}, "Cu 3d": {"electrons_per_atom": 9.8, "centre_eV": -2.96, "lower_mark_eV": -4.5, "upper_mark_eV": -1.4}}, "states_at_the_fermi_level_per_eV_per_atom": 0.4, "mean_states_per_eV_per_atom_in_ranges_from_the_fermi_level": {"−1.5 to 0 eV": 1.53, "−0.3 to 0 eV": 0.5, "0 to 0.3 eV": 0.38, "0 to 1.5 eV": 0.32}, "shares_at_the_fermi_level_percent": {"Ni 3d": 41, "Cu 3d": 23, "the rest": 37}, "states_at_the_fermi_level_per_eV_per_atom_of_its_element": {"Ni 3d": 0.66, "Cu 3d": 0.12}}, "ground_state": {"method": "r²SCAN", "program": "our DFT code", "energy_above_hull_meV_per_atom": 40, "magnetic_order": "none"}, "notes_on_the_results": {"notes": ["Within 1.5 eV of the Fermi level the density of states, per eV and atom and averaged over about 0.1 eV, is highest (3.71) at −0.65 eV. It stays above half of that from −1.03 to −0.53 eV. Within 1.5 eV of the Fermi level it is lowest (0.26) at the upper end of that range.", "The remaining notes are on the crystal's structure and ground state.", "Another structure of this formula, one built by analogy with a form of PdCu₃, in space group P4/mmm, lies 15 meV per atom below the crystal."]}, "run_times": {"this_property": ["Our DFT code, r²SCAN single point with density of states (8 atoms, 504 k-points, 3,120-point k-mesh for the density of states): 21 s on 16 vCPUs (AMD EPYC)."]}}